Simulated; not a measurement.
{"formula": "GdFeO3", "space_group": "Pnma", "property": "the electronic and static permittivities, Born charges and optical vibrations at Γ", "method": {"name": "the dielectric response, starting from the crystal as relaxed in r²SCAN0", "program": "our DFT code", "run_in": "r²SCAN, with HSE06's ε∞", "as_run": ["A magnet's response isn't set up here in r²SCAN0, so the crystal was relaxed again in r²SCAN. Its cell is then 0.9% larger, and its gap on the k-mesh is 1.74 eV."], "in_general": "Perturbation theory gives the electronic permittivity and, except in most magnets, the Born charges. Where it can't take the ground state's functional, another stands in. Harmonic vibrations give the ions' part. Against measurements, r²SCAN's electronic permittivity was typically 5% off (HSE06's 2%), at worst 31% high or 66% low, and the top frequency 3%. Across 120 crystals, r²SCAN's static permittivity was typically 4% off below 20, and 21% above. Our DFT code gives the electrons' response and force constants. A repeat uses VASP. Our own scripts take slopes where runs give only forces or Berry phases, impose symmetry and sum rules, find the modes, and apply Gonze and Lee's formulas.", "caveats": ["Our DFT code calculated the vibrations at Γ and the Born charges in r²SCAN, from the forces and the Berry phases with atoms moved, for the relaxed crystal, in its magnetic order and averaged over that order's domains. Perturbation theory here doesn't take that functional with spin, so the electronic permittivity is HSE06's, on the same structure. In our tests HSE06's electronic permittivity was 5% below the measured one in MnO, and 7 to 25% below PBEsol+U's in four oxides."]}, "notes": ["A magnet's response isn't set up here in r²SCAN0, so the crystal was relaxed again in r²SCAN. Its cell is then 0.9% larger, and its gap on the k-mesh is 1.74 eV.", "Our DFT code calculated the vibrations at Γ and the Born charges in r²SCAN, from the forces and the Berry phases with atoms moved, for the relaxed crystal, in its magnetic order and averaged over that order's domains. Perturbation theory here doesn't take that functional with spin, so the electronic permittivity is HSE06's, on the same structure. In our tests HSE06's electronic permittivity was 5% below the measured one in MnO, and 7 to 25% below PBEsol+U's in four oxides."], "structure": {"cell": {"a": 5.579, "b": 7.643, "c": 5.329}, "sites": [["Gd", "4c", 0.062, 0.25, 0.484], ["Fe", "4a", 0, 0, 0], ["O", "4c", 0.467, 0.25, 0.6008], ["O", "8d", 0.1998, 0.5526, 0.6982]], "relaxed_in": "r²SCAN0", "starting_structure": "a measured one from the Crystallography Open Database"}, "values": {"electronic_permittivity": "5.11 (in HSE06, on the structure from r²SCAN)", "static_permittivity": 30.8, "refractive_index": "2.26 (in HSE06, on the structure from r²SCAN)", "birefringence": "0.041 (in HSE06, on the structure from r²SCAN)", "lowest_optical_vibration_at_Γ_in_cm⁻¹": "81 (in r²SCAN)", "highest_vibration_at_Γ_without_the_longitudinal_shift_in_cm⁻¹": "625 (in r²SCAN)", "highest_vibration_at_Γ_with_the_longitudinal_shift_in_cm⁻¹": 666}, "notes_on_the_results": {"notes": ["Electronic permittivity ε∞, with the ions held: 5.19 along a, 5.01 along b and 5.11 along c, with a mean of 5.11. Well below the gap and above the vibrations, the mean gives a refractive index of 2.260, and the birefringence is 0.041.", "Born charges in e, as means over directions: Gd +4.00, Fe +4.35, O1 −2.80 (principal values −3.47, −2.88 and −2.05), O2 −2.78 (principal values −3.58, −2.48 and −2.27).", "Static permittivity, with the ions free and the cell held: 30.0 along a, 30.2 along b and 32.2 along c, with a mean of 30.8. Of the 25.7 that the ions add to the mean, 4.72 comes from the vibration at 230 cm⁻¹ (kinetic energy 60% Fe and 37% O), 4.39 from that at 228 cm⁻¹ (60% O and 36% Fe) and 2.93 from that at 162 cm⁻¹ (49% O, 40% Fe and 11% Gd). The lowest vibration that adds 0.1 or more is at 105 cm⁻¹ (78% Gd and 19% Fe), and adds 0.17. The polar vibrations' mean frequency, weighted by what each adds and taken over inverse squares, is 221 cm⁻¹.", "Optical vibrations at Γ, without the longitudinal shift, run from 81 to 625 cm⁻¹, and number 57. The lowest one's kinetic energy is 84% Gd, and the highest one's 100% O. With the field that a long polar wave brings, the highest frequency in any direction is 666 cm⁻¹, and that vibration's kinetic energy is 80% O and 15% Fe.", "For comparison, the crystal was relaxed again and calculated wholly in PBEsol, with a U of 3.5 eV on Fe. Its volume there is 0.7% smaller. That gives a mean electronic permittivity of 6.77 and a static one of 29.6, with the lowest vibration at 78 cm⁻¹."]}, "run_times": {"this_calculation": ["Our DFT code, r²SCAN single point (20 atoms, 36 k-points, spin-polarised): 54 s on 4 vCPUs (AMD EPYC).", "Our DFT code, r²SCAN single point (20 atoms, 180 k-points, spin-polarised): 1.9 min on 16 vCPUs (Intel Xeon).", "Our DFT code, r²SCAN relaxation (20 atoms, 36 k-points, spin-polarised, 6 steps): 60 s on 16 vCPUs (AMD EPYC).", "Our DFT code, r²SCAN single point with band energies, 2 runs (20 atoms, 180 k-points, spin-polarised): 1.9 min (bands at 20 k-points) and 3.2 min (bands at 102 k-points) on 16 vCPUs (Intel Xeon).", "Our DFT code, r²SCAN finite-difference Γ-point phonons with their ground state (20 atoms, 72 k-points, spin-polarised): 15 min on 16 vCPUs (AMD EPYC).", "Our DFT code, r²SCAN single point with Berry-phase polarisation, 31 runs (20 atoms, 120 k-points, spin-polarised): 82 s to 4.2 min each on 16 vCPUs, summing to 65 min.", "Our DFT code, HSE06 single point (20 atoms, 24 k-points, spin-polarised): 2.4 min on 16 vCPUs (AMD EPYC).", "Our DFT code, HSE06 DFPT permittivity and Born charges with their ground state (20 atoms, 24 k-points, spin-polarised): 7.0 min on 32 vCPUs (AMD EPYC).", "Our DFT code, PBEsol+U single point (20 atoms, 36 k-points, spin-polarised): 36 s on 4 vCPUs (AMD EPYC).", "Our DFT code, PBEsol+U single point (20 atoms, 180 k-points, spin-polarised): 69 s on 16 vCPUs (Intel Xeon).", "Our DFT code, PBEsol+U relaxation (20 atoms, 36 k-points, spin-polarised, 7 steps): 36 s on 16 vCPUs (AMD EPYC).", "Our DFT code, PBEsol+U single point with band energies, 2 runs (20 atoms, 180 k-points, spin-polarised): 33 s (bands at 5 k-points) and 68 s (bands at 102 k-points) on 16 vCPUs (AMD EPYC).", "Our DFT code, PBEsol+U DFPT Γ-point phonons, permittivity and Born charges with their ground state (20 atoms, 72 k-points, 288-point k-mesh for the field's response in a reduced basis, spin-polarised): 74 min on 16 vCPUs (Intel Xeon).", "Together these used 49 vCPU-hours."]}}